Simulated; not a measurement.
{"material": "Si₀.₁₈₇₅Ge₀.₈₁₂₅/Si₀.₃₄₃₇₅Ge₀.₆₅₆₂₅ on Si₀.₂₅Ge₀.₇₅(001)", "family": "junctions of silicon, germanium and tin", "design": {"substrate": "Si0.25Ge0.75", "face": "001", "first": "Si0.1875Ge0.8125", "second": "Si0.34375Ge0.65625"}, "junction": "Si₀.₁₈₇₅Ge₀.₈₁₂₅/Si₀.₃₄₃₇₅Ge₀.₆₅₆₂₅ on Si₀.₂₅Ge₀.₇₅(001)", "substrate": "Si0.25Ge0.75", "face": "001", "method": "VASP. Each layer is strained to the substrate's lattice and relaxed in r²SCAN+rVV10. Its band edges are HSE06's, plus the shift that spin–orbit coupling gives the valence edge in r²SCAN. A superlattice of the two, relaxed in r²SCAN, lines them up. An alloy's conduction edge is the centre of its lowest unfolded valley. Its valence edge comes from the centre of its cell's three top levels, split again by the standard three-band formula, with its parents' calculated splitting under this strain and the cell's own strength of spin–orbit coupling.", "check_against_measurements": {"summary": "Against 19 measured junctions on (001), the barrier for holes missed by 0.10 eV on average, which passed narrowly. Most were measured by only one laboratory each, 17 have pure silicon as one side, and only three differ in tin, by up to 10%. The four barriers for electrons all join silicon to alloys with at most 35% germanium, so those in germanium-rich or tin alloys are unchecked, as are junctions of germanium with its tin alloys, the (110) face and the gaps.", "properties": {"barrier for holes": {"bar": "met", "least_change_taken_as_resolved": "0.2 eV"}, "barrier for electrons": {"bar": "missed, with only four measured junctions against the six needed, though those were 0.05 eV off on average", "least_change_taken_as_resolved": "0.2 eV"}}}, "limits": "The atoms are at rest and the interfaces abrupt. Each layer is taken as coherent and uniform, whether or not it could be grown so. This method's gaps are mostly too small, by up to about 0.3 eV in cubic III–V compounds, 0.5 in cubic II–VI ones and 0.9 in ZnO, so it can close a narrow gap that is really open. Against the centre of the top levels in cells of 256 atoms, in r²SCAN without spin–orbit coupling, an alloy's valence edge was mostly within 0.04 eV, but up to 0.12 too low in alloys of very unlike anions, whose highest, partly localised level lay up to 0.18 above it. The small cell also mixes the valleys, so the conduction edge can lie 0.3 eV above the cell's lowest level, and is then uncertain by about 0.1.", "definition": "A barrier is the step in energy that a carrier meets in passing from the first layer into the second, as the mean of the superlattice's two interfaces. For electrons it is the second layer's conduction edge less the first's, and for holes the first layer's valence edge less the second's.", "barriers_eV": {"HSE06": {"electrons": -0.168, "holes": 0.095}, "HSE06 with spin–orbit coupling": {"electrons": -0.168, "holes": 0.121}}, "alignment_as_calculated": "of type II, with electrons in the second layer and holes in the first, whose edges lie 0.76 eV apart, though its smaller barrier is near enough to zero for the method's error to change the type", "first_layer": {"material": "Si0.1875Ge0.8125", "cell": "one special quasirandom structure of 32 atoms", "unstrained_a_by_Vegards_law_A": 5.609, "mean_strain_in_plane_percent": -0.23, "strain_along_growth_axis_percent": 0.04, "mean_tensile_stress_in_plane_GPa": -0.2, "mean_bond_lengths_A": {"Ge–Ge": 2.44, "Si–Ge": 2.402, "Si–Si": 2.362}, "band_gap_eV": {"HSE06": 1.015, "HSE06 with spin–orbit coupling": 0.932}, "HSE06_valleys_above_conduction_edge_eV": {"Δ": [0.0, 0.0, 0.0], "L": [0.01, 0.02, 0.03, 0.02], "X": [0.12, 0.12, 0.11], "Γ": [0.49]}, "splitting_of_top_two_valence_bands_from_its_parents_under_this_strain_eV": 0.022, "small_cells_own_highest_level_above_the_valence_edge_eV": -0.0, "structure_before_relaxing": {"cell_A": [[7.914, 0.0, 0.0], [0.0, 7.914, 0.0], [0.0, 0.0, 11.242]], "symbols": ["Ge", "Ge", "Si", "Ge", "Si", "Ge", "Ge", "Ge", "Ge", "Ge", "Ge", "Ge", "Si", "Ge", "Ge", "Ge", "Ge", "Si", "Ge", "Ge", "Ge", "Ge", "Ge", "Ge", "Ge", "Ge", "Si", "Ge", "Ge", "Si", "Ge", "Ge"], "positions_A": [[0.0, 0.0, 0.703], [1.978, 0.0, 2.108], [1.978, 1.978, 3.513], [0.0, 1.978, 4.919], [0.0, 0.0, 6.324], [1.978, 0.0, 7.729], [1.978, 1.978, 9.135], [0.0, 1.978, 10.54], [0.0, 3.957, 0.703], [1.978, 3.957, 2.108], [1.978, 5.935, 3.513], [0.0, 5.935, 4.919], [0.0, 3.957, 6.324], [1.978, 3.957, 7.729], [1.978, 5.935, 9.135], [0.0, 5.935, 10.54], [3.957, 0.0, 0.703], [5.935, 0.0, 2.108], [5.935, 1.978, 3.513], [3.957, 1.978, 4.919], [3.957, 0.0, 6.324], [5.935, 0.0, 7.729], [5.935, 1.978, 9.135], [3.957, 1.978, 10.54], [3.957, 3.957, 0.703], [5.935, 3.957, 2.108], [5.935, 5.935, 3.513], [3.957, 5.935, 4.919], [3.957, 3.957, 6.324], [5.935, 3.957, 7.729], [5.935, 5.935, 9.135], [3.957, 5.935, 10.54]]}, "structure_after_relaxing": {"cell_A": [[7.914, 0.0, 0.0], [0.0, 7.914, 0.0], [0.0, 0.0, 11.222]], "symbols": ["Ge", "Ge", "Si", "Ge", "Si", "Ge", "Ge", "Ge", "Ge", "Ge", "Ge", "Ge", "Si", "Ge", "Ge", "Ge", "Ge", "Si", "Ge", "Ge", "Ge", "Ge", "Ge", "Ge", "Ge", "Ge", "Si", "Ge", "Ge", "Si", "Ge", "Ge"], "positions_A": [[-0.032, -0.001, 0.732], [1.974, 0.026, 2.133], [1.969, 1.982, 3.526], [0.019, 1.98, 4.933], [-0.001, 0.001, 6.298], [1.95, -0.004, 7.686], [1.971, 1.974, 9.113], [-0.014, 1.976, 10.527], [-0.001, 3.956, 0.713], [1.974, 3.929, 2.133], [1.969, 5.931, 3.526], [-0.035, 5.936, 4.933], [-0.028, 3.957, 6.315], [1.951, 3.961, 7.688], [1.971, 5.94, 9.113], [-0.004, 5.936, 10.527], [3.989, -0.001, 0.731], [5.94, -0.025, 2.134], [5.945, 1.952, 3.499], [3.938, 1.98, 4.886], [3.956, 0.001, 6.299], [5.963, 0.005, 7.685], [5.944, 2.006, 9.082], [3.971, 1.977, 10.515], [3.958, 3.956, 0.713], [5.94, 3.984, 2.134], [5.944, 5.961, 3.5], [3.99, 5.936, 4.886], [3.987, 3.958, 6.315], [5.963, 3.953, 7.685], [5.944, 5.909, 9.082], [3.963, 5.936, 10.515]]}}, "second_layer": {"material": "Si0.34375Ge0.65625", "cell": "one special quasirandom structure of 32 atoms", "unstrained_a_by_Vegards_law_A": 5.575, "mean_strain_in_plane_percent": 0.38, "strain_along_growth_axis_percent": -0.46, "mean_tensile_stress_in_plane_GPa": 0.8, "mean_bond_lengths_A": {"Ge–Ge": 2.442, "Si–Ge": 2.405, "Si–Si": 2.367}, "band_gap_eV": {"HSE06": 0.942, "HSE06 with spin–orbit coupling": 0.886}, "HSE06_valleys_above_conduction_edge_eV": {"Δ": [0.11, 0.11, 0.0], "X": [0.22, 0.22, 0.12], "L": [0.27, 0.25, 0.24, 0.26], "Γ": [0.97]}, "splitting_of_top_two_valence_bands_from_its_parents_under_this_strain_eV": 0.035, "small_cells_own_highest_level_above_the_valence_edge_eV": -0.001, "structure_before_relaxing": {"cell_A": [[7.914, 0.0, 0.0], [0.0, 7.914, 0.0], [0.0, 0.0, 11.111]], "symbols": ["Ge", "Ge", "Ge", "Si", "Si", "Ge", "Ge", "Ge", "Ge", "Ge", "Si", "Ge", "Si", "Si", "Si", "Ge", "Ge", "Ge", "Ge", "Ge", "Si", "Si", "Ge", "Ge", "Ge", "Si", "Si", "Ge", "Ge", "Ge", "Si", "Ge"], "positions_A": [[0.0, 0.0, 0.694], [1.978, 0.0, 2.083], [1.978, 1.978, 3.472], [0.0, 1.978, 4.861], [0.0, 0.0, 6.25], [1.978, 0.0, 7.639], [1.978, 1.978, 9.027], [0.0, 1.978, 10.416], [0.0, 3.957, 0.694], [1.978, 3.957, 2.083], [1.978, 5.935, 3.472], [0.0, 5.935, 4.861], [0.0, 3.957, 6.25], [1.978, 3.957, 7.639], [1.978, 5.935, 9.027], [0.0, 5.935, 10.416], [3.957, 0.0, 0.694], [5.935, 0.0, 2.083], [5.935, 1.978, 3.472], [3.957, 1.978, 4.861], [3.957, 0.0, 6.25], [5.935, 0.0, 7.639], [5.935, 1.978, 9.027], [3.957, 1.978, 10.416], [3.957, 3.957, 0.694], [5.935, 3.957, 2.083], [5.935, 5.935, 3.472], [3.957, 5.935, 4.861], [3.957, 3.957, 6.25], [5.935, 3.957, 7.639], [5.935, 5.935, 9.027], [3.957, 5.935, 10.416]]}, "structure_after_relaxing": {"cell_A": [[7.914, 0.0, 0.0], [0.0, 7.914, 0.0], [0.0, 0.0, 11.099]], "symbols": ["Ge", "Ge", "Ge", "Si", "Si", "Ge", "Ge", "Ge", "Ge", "Ge", "Si", "Ge", "Si", "Si", "Si", "Ge", "Ge", "Ge", "Ge", "Ge", "Si", "Si", "Ge", "Ge", "Ge", "Si", "Si", "Ge", "Ge", "Ge", "Si", "Ge"], "positions_A": [[0.004, -0.017, 0.687], [1.971, -0.029, 2.109], [1.949, 1.97, 3.515], [-0.004, 1.981, 4.916], [-0.027, 0.009, 6.237], [1.975, -0.026, 7.597], [1.974, 2.006, 8.986], [-0.005, 1.98, 10.407], [-0.031, 3.976, 0.711], [1.975, 3.984, 2.115], [1.974, 5.942, 3.493], [-0.003, 5.931, 4.861], [0.024, 3.946, 6.243], [1.948, 3.984, 7.618], [1.97, 5.911, 8.978], [-0.004, 5.935, 10.347], [3.953, -0.014, 0.692], [5.943, -0.028, 2.108], [5.967, 2.006, 3.493], [3.962, 1.956, 4.896], [3.985, -0.016, 6.257], [5.94, -0.027, 7.596], [5.938, 1.948, 8.979], [3.961, 1.984, 10.402], [3.988, 3.971, 0.717], [5.939, 3.985, 2.115], [5.941, 5.911, 3.472], [3.962, 5.959, 4.838], [3.931, 3.973, 6.264], [5.965, 3.983, 7.618], [5.943, 5.963, 8.972], [3.96, 5.93, 10.341]]}}, "superlattice_before_relaxing": {"cell_A": [[7.914, 0.0, 0.0], [0.0, 7.914, 0.0], [0.0, 0.0, 33.482]], "symbols": ["Ge", "Ge", "Si", "Ge", "Si", "Ge", "Ge", "Ge", "Ge", "Ge", "Ge", "Ge", "Si", "Ge", "Ge", "Ge", "Ge", "Si", "Ge", "Ge", "Ge", "Ge", "Ge", "Ge", "Ge", "Ge", "Si", "Ge", "Ge", "Si", "Ge", "Ge", "Ge", "Ge", "Si", "Ge", "Ge", "Ge", "Ge", "Ge", "Ge", "Si", "Ge", "Ge", "Ge", "Ge", "Si", "Ge", "Ge", "Ge", "Ge", "Si", "Si", "Ge", "Ge", "Ge", "Ge", "Ge", "Si", "Ge", "Si", "Si", "Si", "Ge", "Ge", "Ge", "Ge", "Ge", "Si", "Si", "Ge", "Ge", "Ge", "Si", "Si", "Ge", "Ge", "Ge", "Si", "Ge", "Ge", "Ge", "Ge", "Si", "Ge", "Ge", "Si", "Ge", "Ge", "Ge", "Ge", "Ge", "Ge", "Si", "Si", "Ge"], "positions_A": [[7.882, 7.913, 0.732], [1.974, 0.026, 2.133], [1.969, 1.982, 3.526], [0.019, 1.98, 4.933], [7.913, 0.001, 6.298], [1.95, 7.909, 7.686], [1.971, 1.974, 9.113], [7.9, 1.976, 10.527], [7.913, 3.956, 0.713], [1.974, 3.929, 2.133], [1.969, 5.931, 3.526], [7.879, 5.936, 4.933], [7.886, 3.957, 6.315], [1.951, 3.961, 7.688], [1.971, 5.94, 9.113], [7.909, 5.936, 10.527], [3.989, 7.913, 0.731], [5.94, 7.889, 2.134], [5.945, 1.952, 3.499], [3.938, 1.98, 4.886], [3.956, 0.001, 6.299], [5.963, 0.005, 7.685], [5.944, 2.006, 9.082], [3.971, 1.977, 10.515], [3.958, 3.956, 0.713], [5.94, 3.984, 2.134], [5.944, 5.961, 3.5], [3.99, 5.936, 4.886], [3.987, 3.958, 6.315], [5.963, 3.953, 7.685], [5.944, 5.909, 9.082], [3.963, 5.936, 10.515], [7.882, 7.913, 11.954], [1.974, 0.026, 13.356], [1.969, 1.982, 14.748], [0.019, 1.98, 16.156], [7.913, 3.956, 11.936], [1.974, 3.929, 13.355], [1.969, 5.931, 14.748], [7.879, 5.936, 16.156], [3.989, 7.913, 11.954], [5.94, 7.889, 13.356], [5.945, 1.952, 14.721], [3.938, 1.98, 16.108], [3.958, 3.956, 11.936], [5.94, 3.984, 13.357], [5.944, 5.961, 14.722], [3.99, 5.936, 16.108], [0.004, 7.897, 17.52], [1.971, 7.885, 18.943], [1.949, 1.97, 20.348], [7.91, 1.981, 21.749], [7.887, 0.009, 23.07], [1.975, 7.888, 24.431], [1.974, 2.006, 25.82], [7.909, 1.98, 27.241], [7.883, 3.976, 17.544], [1.975, 3.984, 18.949], [1.974, 5.942, 20.327], [7.911, 5.931, 21.695], [0.024, 3.946, 23.076], [1.948, 3.984, 24.452], [1.97, 5.911, 25.811], [7.91, 5.935, 27.18], [3.953, 7.9, 17.526], [5.943, 7.886, 18.941], [5.967, 2.006, 20.326], [3.962, 1.956, 21.729], [3.985, 7.898, 23.091], [5.94, 7.887, 24.429], [5.938, 1.948, 25.813], [3.961, 1.984, 27.235], [3.988, 3.971, 17.55], [5.939, 3.985, 18.948], [5.941, 5.911, 20.305], [3.962, 5.959, 21.672], [3.931, 3.973, 23.098], [5.965, 3.983, 24.452], [5.943, 5.963, 25.805], [3.96, 5.93, 27.175], [0.004, 7.897, 28.619], [1.971, 7.885, 30.042], [1.949, 1.97, 31.447], [7.91, 1.981, 32.848], [7.883, 3.976, 28.643], [1.975, 3.984, 30.048], [1.974, 5.942, 31.425], [7.911, 5.931, 32.794], [3.953, 7.9, 28.624], [5.943, 7.886, 30.04], [5.967, 2.006, 31.425], [3.962, 1.956, 32.828], [3.988, 3.971, 28.649], [5.939, 3.985, 30.047], [5.941, 5.911, 31.404], [3.962, 5.959, 32.771]]}, "superlattice_after_relaxing": {"cell_A": [[7.914, 0.0, 0.0], [0.0, 7.914, 0.0], [0.0, 0.0, 33.482]], "symbols": ["Ge", "Ge", "Si", "Ge", "Si", "Ge", "Ge", "Ge", "Ge", "Ge", "Ge", "Ge", "Si", "Ge", "Ge", "Ge", "Ge", "Si", "Ge", "Ge", "Ge", "Ge", "Ge", "Ge", "Ge", "Ge", "Si", "Ge", "Ge", "Si", "Ge", "Ge", "Ge", "Ge", "Si", "Ge", "Ge", "Ge", "Ge", "Ge", "Ge", "Si", "Ge", "Ge", "Ge", "Ge", "Si", "Ge", "Ge", "Ge", "Ge", "Si", "Si", "Ge", "Ge", "Ge", "Ge", "Ge", "Si", "Ge", "Si", "Si", "Si", "Ge", "Ge", "Ge", "Ge", "Ge", "Si", "Si", "Ge", "Ge", "Ge", "Si", "Si", "Ge", "Ge", "Ge", "Si", "Ge", "Ge", "Ge", "Ge", "Si", "Ge", "Ge", "Si", "Ge", "Ge", "Ge", "Ge", "Ge", "Ge", "Si", "Si", "Ge"], "positions_A": [[7.882, 7.93, 0.718], [1.966, 0.025, 2.14], [1.966, 1.982, 3.529], [0.019, 1.979, 4.938], [7.913, 0.001, 6.302], [1.95, 7.91, 7.686], [1.969, 1.974, 9.111], [7.9, 1.977, 10.527], [7.912, 3.937, 0.701], [1.967, 3.93, 2.138], [1.963, 5.93, 3.531], [7.878, 5.937, 4.941], [7.884, 3.957, 6.318], [1.951, 3.961, 7.688], [1.969, 5.94, 9.111], [7.909, 5.936, 10.528], [3.989, 7.904, 0.755], [5.949, 7.886, 2.14], [5.946, 1.952, 3.501], [3.937, 1.98, 4.886], [3.957, 0.0, 6.299], [5.963, 0.005, 7.686], [5.945, 2.006, 9.08], [3.971, 1.977, 10.508], [3.958, 3.964, 0.734], [5.946, 3.985, 2.138], [5.95, 5.96, 3.504], [3.99, 5.936, 4.884], [3.988, 3.958, 6.315], [5.963, 3.953, 7.685], [5.946, 5.909, 9.081], [3.962, 5.936, 10.509], [7.882, 7.914, 11.955], [1.981, 0.029, 13.351], [1.982, 1.983, 14.746], [0.019, 1.983, 16.126], [7.913, 3.956, 11.937], [1.981, 3.927, 13.35], [1.982, 5.931, 14.737], [7.878, 5.934, 16.109], [3.989, 7.914, 11.944], [5.933, 7.891, 13.35], [5.934, 1.953, 14.718], [3.939, 1.98, 16.131], [3.958, 3.955, 11.926], [5.933, 3.982, 13.35], [5.93, 5.961, 14.709], [3.992, 5.936, 16.123], [-0.002, 7.908, 17.53], [1.969, 7.887, 18.953], [1.947, 1.97, 20.36], [7.912, 1.982, 21.762], [7.887, 0.008, 23.075], [1.975, 7.886, 24.431], [1.974, 2.007, 25.818], [7.91, 1.979, 27.24], [7.883, 3.966, 17.555], [1.976, 3.984, 18.961], [1.973, 5.942, 20.334], [7.91, 5.931, 21.7], [0.025, 3.948, 23.081], [1.948, 3.985, 24.453], [1.97, 5.911, 25.809], [7.911, 5.936, 27.176], [3.959, 7.913, 17.547], [5.945, 7.899, 18.961], [5.969, 2.008, 20.348], [3.961, 1.955, 21.74], [3.986, 7.896, 23.095], [5.941, 7.886, 24.43], [5.939, 1.948, 25.812], [3.96, 1.984, 27.232], [3.989, 3.961, 17.563], [5.94, 3.973, 18.961], [5.942, 5.91, 20.306], [3.963, 5.959, 21.674], [3.93, 3.975, 23.102], [5.967, 3.984, 24.453], [5.944, 5.964, 25.804], [3.96, 5.93, 27.168], [0.005, 7.895, 28.618], [1.975, 7.884, 30.041], [1.952, 1.973, 31.444], [7.898, 1.976, 32.814], [7.883, 3.977, 28.639], [1.976, 3.985, 30.041], [1.98, 5.938, 31.423], [7.911, 5.934, 32.773], [3.951, 7.898, 28.616], [5.939, 7.882, 30.03], [5.962, 2.004, 31.402], [3.972, 1.974, 32.82], [3.988, 3.974, 28.642], [5.938, 3.988, 30.039], [5.934, 5.912, 31.4], [3.96, 5.937, 32.779]]}, "run_times": ["r²SCAN+rVV10 relaxation of a strained layer in VASP, 2 runs (32 atoms): 2,660 to 3,006 s each on 16 vCPUs (AMD EPYC).", "r²SCAN and HSE06 levels of a strained layer in VASP, 2 runs (32 atoms): 2,160 to 3,362 s each on 16 vCPUs (AMD EPYC, Intel Xeon).", "r²SCAN levels of a strained layer, without and with spin–orbit coupling, in VASP, 2 runs (32 atoms): 592 to 1,515 s each on 16 vCPUs (AMD EPYC).", "r²SCAN relaxation of the superlattice in VASP (96 atoms): 2,323 s on 60 vCPUs (Intel Xeon)."]}